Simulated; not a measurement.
{"material": "amorphous SiO₂/largely crystalline HfO₂ with an oxide layer of 75% Nb and 25% B", "family": "dipole layers between amorphous silica and largely crystalline hafnia", "design": {"dopant": "Nb", "codopant": "B", "share": 25}, "added_cations_1e14_per_cm2": {"B": 1.81, "Nb": 5.44}, "method": "Learned potentials made this structure. NEP89 quenched the two films, and PET-MAD relaxed them, and then, with every mass set to 25 u, melted the middle of the stack at 5000 K, held it at 3200 K for 4.5 ps, cooled it to 1400 K in 9 ps and then to 100 K, and relaxed it. r²SCAN at 500 eV (PAW, Γ point, dipole correction) then relaxed it for up to 12 steps, towards 0.12 eV/Å. Atoms tagged 0 stayed where the potentials put them, and those tagged 2 moved as one body. The undoped stacks' and crystalline oxides' values were calculated beforehand in the DFT code, with the same PAW files. A threshold shift is the vacuum step of a blank, which is the same stack with a layer of HfO₂, less this stack's.", "check_against_measurements": "This method missed its check: for six elements, differences between mean shifts were 0.32 V off, where 0.25 was allowed and predicting no change gives 0.44. That supports a large change's direction, and not its size. The other quantities are unchecked. No measured shift was compared for B. No measured shift was compared for Nb.", "limits": "There is no silicon channel, gate metal or fixed charge, and the layer was put at the interface by hand. The potentials have no explicit long-range electrostatics. PET-MAD's energies favour large dipoles more than r²SCAN's do, so it probably exaggerates differences between layers. The slab's free faces can set its gap. The melt's height is fixed by an assumed volume for each oxide, which the added thickness mostly repeats.", "note": "This is one small glass. Its step scatters from glass to glass by 0.6 to 1.2 V, depending on the layer, so only the mean of many is a prediction. A state's shares are as the DFT code divides it among the atoms, and another division would give other shares.", "zero_of_the_shifts": "The blank only adds HfO₂ to HfO₂, which should shift nothing, yet its vacuum step lies 0.26 ± 0.05 V from that of the stack with no layer, for an unknown cause. So the zero of these shifts is unsure by about that much, and those from the blank were mostly more negative than the measured ones. This layer's mean shift is negative from the blank and positive from the stack with no layer, so the calculation doesn't show which way it moves a threshold.", "threshold_shift_of_all_cells_V": {"mean": -0.247, "standard_error": 0.063, "cells": 122, "mean_from_the_stack_with_no_layer": 0.011}, "r2SCAN": {"vacuum_step_hafnia_less_silica_eV": -1.417, "slab_gap_eV": 3.38, "highest_filled_state_shares": {"O": 0.95, "Si": 0.0, "Hf": 0.02, "Nb": 0.02, "B": 0.01}, "lowest_empty_state_shares": {"O": 0.3, "Si": 0.0, "Hf": 0.03, "Nb": 0.66, "B": 0.0}, "threshold_shift_V": -0.132, "largest_force_left_eV_per_angstrom": 0.091, "dopants": {"B": {"effective_coordination_number": 2.97, "oxygen_bond_angstrom": 1.376, "share_of_its_oxygens_on_Si": 0.5, "share_of_its_oxygens_on_Hf": 0.17}, "Nb": {"effective_coordination_number": 4.26, "oxygen_bond_angstrom": 1.906, "share_of_its_oxygens_on_Si": 0.13, "share_of_its_oxygens_on_Hf": 0.48}}, "Si_O_Si_bridges": 45, "oxygens_on_one_Si": 6, "O_O_bonds": 0}, "structure_from_the_learned_potentials": {"cell_angstrom": [10.5, 10.5, 30.0], "elements": "O O Si O O O O O O O Si O O O Si Si O O Si Si O O Si Si O O Si O Si Si O Si Si Si Si Si O Si Si O Si O Si O O O O O Si O O O O O O Si O O O O O O O Si O O Si O O O O O Hf O O Hf O O O O O Hf Hf Hf O Hf O O O O Hf O O O Hf O O Hf Hf O O O O O O O Hf O O O Hf Hf Hf O O O O O O O O Hf O O O Hf Hf Hf O Hf O Hf O O Hf O O O O Hf Hf Hf O O O O Nb O O B O Nb O O O B O O Nb O Nb Nb Nb O O O O O O O", "tags": "01011101001011010000100101111100011100000000010100001111011111011111100021121221221111222221221111221121121221112112212122112112122221121122122111111111111111111111111111", "positions_angstrom": [[8.918, 8.432, 8.586], [3.465, 10.495, 12.556], [9.775, 1.052, 7.352], [7.511, 10.006, 10.243], [8.037, 7.408, 10.923], [5.594, 0.813, 11.321], [4.837, 8.443, 8.184], [0.52, 7.097, 10.648], [6.283, 1.078, 8.8], [0.777, 1.049, 6.765], [6.122, 7.881, 13.223], [5.702, 6.305, 5.755], [1.262, 9.814, 10.066], [4.999, 6.523, 10.187], [7.134, 6.383, 6.628], [2.25, 9.907, 13.432], [3.78, 4.45, 5.5], [2.109, 9.531, 5.64], [1.842, 8.138, 6.481], [5.511, 2.351, 8.154], [9.554, 6.769, 12.722], [2.535, 3.349, 7.454], [4.111, 5.93, 6.151], [8.118, 3.89, 10.661], [6.579, 3.515, 7.931], [1.464, 8.799, 12.517], [0.722, 0.863, 9.964], [4.064, 4.731, 11.875], [0.681, 8.673, 11.105], [8.51, 8.764, 10.125], [4.159, 5.885, 7.775], [8.142, 3.76, 7.653], [2.794, 3.078, 9.023], [0.928, 1.98, 12.756], [2.515, 4.325, 11.659], [10.443, 5.887, 11.673], [8.94, 2.442, 7.053], [2.239, 0.499, 6.338], [9.228, 8.556, 6.995], [8.087, 7.658, 6.226], [5.133, 6.892, 8.618], [8.111, 5.044, 6.628], [3.501, 2.99, 6.19], [4.367, 2.756, 9.223], [4.866, 2.257, 6.68], [0.252, 1.437, 11.394], [2.849, 6.98, 5.832], [6.696, 4.608, 11.026], [3.508, 9.333, 8.513], [3.264, 0.193, 7.619], [6.653, 6.576, 8.17], [2.259, 8.384, 8.05], [7.722, 8.144, 13.177], [1.352, 5.309, 12.227], [2.198, 2.912, 12.396], [4.574, 10.065, 11.484], [0.204, 7.961, 6.538], [2.317, 4.239, 10.034], [7.771, 2.266, 10.793], [5.837, 6.364, 12.745], [5.333, 8.818, 12.178], [1.366, 0.737, 13.683], [8.663, 4.085, 9.164], [6.863, 0.978, 10.328], [3.853, 9.699, 10.068], [9.418, 4.612, 11.395], [5.41, 5.534, 11.426], [1.938, 1.763, 9.436], [8.511, 1.311, 17.241], [9.102, 10.183, 6.743], [2.8, 1.732, 5.407], [9.939, 0.973, 8.972], [10.227, 7.996, 24.166], [5.061, 10.376, 20.944], [8.451, 2.628, 20.819], [6.727, 2.749, 24.169], [10.242, 2.314, 19.048], [1.48, 4.042, 24.54], [3.227, 1.273, 22.779], [5.059, 6.621, 17.115], [10.225, 9.248, 22.583], [3.227, 2.747, 24.166], [5.108, 1.104, 19.128], [10.182, 8.922, 20.442], [8.533, 10.359, 20.921], [8.498, 6.368, 19.105], [8.477, 1.603, 24.593], [3.227, 6.524, 22.781], [6.728, 6.523, 22.78], [8.475, 9.292, 24.541], [8.477, 5.411, 23.068], [6.694, 7.773, 18.703], [10.228, 6.526, 22.777], [1.476, 1.601, 24.591], [1.459, 1.249, 19.219], [6.724, 5.186, 19.103], [3.312, 0.191, 19.196], [10.236, 3.768, 20.518], [3.227, 7.998, 24.168], [4.976, 1.601, 24.592], [1.335, 10.397, 20.814], [7.956, 8.969, 16.603], [10.226, 1.275, 22.78], [3.438, 3.878, 15.735], [10.051, 10.256, 18.747], [4.978, 6.851, 24.593], [5.089, 6.326, 19.149], [6.726, 9.247, 22.584], [10.226, 3.998, 22.586], [6.781, 10.445, 19.028], [6.691, 9.013, 20.445], [8.507, 1.227, 19.355], [6.728, 7.996, 24.167], [10.155, 7.614, 18.843], [1.542, 5.586, 17.158], [4.973, 4.042, 24.541], [8.473, 4.043, 24.542], [4.99, 5.115, 20.961], [6.727, 1.274, 22.781], [1.809, 0.397, 17.22], [8.479, 6.851, 24.593], [4.977, 0.161, 23.068], [4.803, 7.897, 20.398], [8.994, 4.041, 16.094], [3.227, 3.998, 22.583], [3.176, 3.887, 20.448], [6.734, 3.788, 20.516], [1.476, 0.162, 23.065], [1.573, 2.606, 20.769], [4.977, 5.412, 23.068], [4.976, 9.292, 24.541], [8.475, 0.162, 23.068], [6.726, 3.996, 22.585], [0.564, 8.701, 16.495], [3.123, 9.076, 20.436], [1.475, 9.292, 24.539], [0.753, 2.724, 16.2], [3.277, 5.423, 19.078], [3.227, 9.246, 22.583], [10.227, 2.747, 24.169], [1.332, 6.398, 19.038], [1.476, 5.412, 23.068], [1.476, 6.851, 24.593], [4.878, 2.65, 20.382], [6.899, 2.491, 18.827], [9.808, 0.393, 15.318], [2.438, 9.282, 16.781], [4.589, 9.28, 16.978], [10.24, 2.725, 13.607], [7.967, 4.852, 16.559], [2.698, 9.269, 14.854], [9.564, 9.807, 16.794], [1.442, 5.154, 20.857], [8.473, 5.142, 20.922], [7.61, 2.061, 15.009], [8.463, 7.454, 12.276], [1.485, 7.853, 20.653], [9.669, 9.241, 11.174], [9.604, 2.358, 15.333], [5.25, 1.497, 17.071], [6.841, 2.332, 16.69], [5.987, 8.132, 16.692], [2.172, 3.855, 16.886], [2.562, 8.165, 18.387], [8.398, 7.843, 20.626], [6.711, 4.21, 16.574], [10.151, 5.102, 19.018], [5.787, 8.069, 14.797], [2.716, 2.84, 18.54], [8.16, 6.075, 17.065]]}, "structure_after_r2SCAN": {"cell_angstrom": [10.5, 10.5, 30.0], "elements": "O O Si O O O O O O O Si O O O Si Si O O Si Si O O Si Si O O Si O Si Si O Si Si Si Si Si O Si Si O Si O Si O O O O O Si O O O O O O Si O O O O O O O Si O O Si O O O O O Hf O O Hf O O O O O Hf Hf Hf O Hf O O O O Hf O O O Hf O O Hf Hf O O O O O O O Hf O O O Hf Hf Hf O O O O O O O O Hf O O O Hf Hf Hf O Hf O Hf O O Hf O O O O Hf Hf Hf O O O O Nb O O B O Nb O O O B O O Nb O Nb Nb Nb O O O O O O O", "tags": "01011101001011010000100101111100011100000000010100001111011111011111100021121221221111222221221111221121121221112112212122112112122221121122122111111111111111111111111111", "positions_angstrom": [[8.918, 8.432, 8.586], [3.464, 10.422, 12.621], [9.775, 1.052, 7.352], [7.486, 10.015, 10.245], [8.001, 7.424, 10.925], [5.55, 0.842, 11.319], [4.837, 8.443, 8.184], [0.476, 7.098, 10.618], [6.283, 1.078, 8.8], [0.777, 1.049, 6.765], [6.029, 7.893, 13.122], [5.702, 6.305, 5.755], [1.235, 9.802, 10.033], [4.966, 6.501, 10.174], [7.134, 6.383, 6.628], [2.145, 9.929, 13.41], [3.78, 4.45, 5.5], [2.109, 9.531, 5.64], [1.842, 8.138, 6.481], [5.511, 2.351, 8.154], [9.525, 6.786, 12.71], [2.535, 3.349, 7.454], [4.111, 5.93, 6.151], [8.097, 3.898, 10.656], [6.579, 3.515, 7.931], [1.414, 8.808, 12.48], [0.726, 0.86, 9.944], [4.034, 4.682, 11.853], [0.64, 8.674, 11.068], [8.48, 8.772, 10.119], [4.159, 5.885, 7.775], [8.142, 3.76, 7.653], [2.794, 3.078, 9.023], [0.828, 2.004, 12.723], [2.47, 4.325, 11.646], [10.414, 5.904, 11.663], [8.94, 2.442, 7.053], [2.239, 0.499, 6.338], [9.228, 8.556, 6.995], [8.087, 7.658, 6.226], [5.133, 6.892, 8.618], [8.111, 5.044, 6.628], [3.501, 2.99, 6.19], [4.367, 2.756, 9.223], [4.866, 2.257, 6.68], [0.216, 1.424, 11.356], [2.849, 6.98, 5.832], [6.672, 4.609, 11.015], [3.508, 9.333, 8.513], [3.264, 0.193, 7.619], [6.653, 6.576, 8.17], [2.259, 8.384, 8.05], [7.639, 8.083, 13.196], [1.332, 5.34, 12.211], [2.113, 2.924, 12.381], [4.536, 10.084, 11.467], [0.204, 7.961, 6.538], [2.284, 4.239, 10.02], [7.748, 2.274, 10.798], [5.745, 6.356, 12.726], [5.358, 8.8, 11.983], [1.272, 0.765, 13.647], [8.663, 4.085, 9.164], [6.836, 0.985, 10.338], [3.802, 9.743, 10.059], [9.395, 4.629, 11.385], [5.368, 5.507, 11.408], [1.953, 1.754, 9.434], [7.882, 1.441, 16.951], [9.102, 10.183, 6.743], [2.8, 1.732, 5.407], [9.939, 0.973, 8.972], [9.487, 8.016, 23.838], [4.249, 10.385, 20.572], [7.702, 2.658, 20.49], [5.987, 2.768, 23.84], [9.525, 2.307, 18.792], [0.74, 4.061, 24.212], [2.487, 1.292, 22.45], [4.511, 6.7, 16.764], [9.485, 9.267, 22.254], [2.487, 2.766, 23.838], [4.366, 1.133, 18.692], [9.459, 8.939, 20.149], [7.784, 10.385, 20.61], [7.78, 6.389, 18.816], [7.737, 1.622, 24.264], [2.487, 6.543, 22.452], [5.988, 6.542, 22.452], [7.735, 9.311, 24.212], [7.737, 5.43, 22.739], [6.065, 7.774, 18.453], [9.488, 6.545, 22.448], [0.736, 1.62, 24.262], [0.729, 1.264, 18.911], [5.974, 5.211, 18.776], [2.584, 0.007, 18.626], [9.506, 3.782, 20.199], [2.487, 8.017, 23.839], [4.236, 1.62, 24.264], [0.693, 10.429, 20.494], [7.55, 9.044, 16.441], [9.486, 1.294, 22.451], [2.757, 4.006, 15.503], [9.346, 10.275, 18.505], [4.238, 6.87, 24.264], [4.334, 6.331, 18.761], [5.986, 9.266, 22.255], [9.486, 4.018, 22.258], [6.041, 10.467, 18.713], [5.971, 9.042, 20.138], [7.759, 1.251, 19.036], [5.988, 8.015, 23.839], [9.456, 7.624, 18.562], [0.812, 5.691, 16.843], [4.233, 4.061, 24.212], [7.733, 4.062, 24.214], [4.214, 5.13, 20.607], [5.987, 1.293, 22.452], [0.864, 0.396, 16.946], [7.739, 6.87, 24.264], [4.237, 0.18, 22.739], [4.118, 7.871, 20.076], [8.46, 4.239, 15.56], [2.487, 4.017, 22.254], [2.482, 3.838, 20.13], [5.979, 3.793, 20.172], [0.736, 0.181, 22.737], [0.843, 2.642, 20.463], [4.237, 5.431, 22.74], [4.236, 9.311, 24.212], [7.735, 0.182, 22.739], [5.986, 4.016, 22.256], [0.136, 8.633, 16.276], [2.443, 9.06, 20.118], [0.735, 9.311, 24.21], [0.124, 2.855, 16.208], [2.588, 5.215, 18.563], [2.487, 9.265, 22.255], [9.487, 2.766, 23.84], [0.598, 6.422, 18.732], [0.736, 5.431, 22.74], [0.736, 6.87, 24.264], [4.172, 2.613, 20.082], [6.132, 2.488, 18.503], [9.33, 0.517, 15.086], [1.936, 9.394, 16.734], [4.119, 9.331, 16.877], [10.089, 2.755, 13.485], [7.43, 4.922, 16.183], [2.409, 9.308, 14.884], [9.202, 9.837, 16.514], [0.768, 5.187, 20.504], [7.739, 5.164, 20.593], [7.137, 2.135, 14.672], [8.412, 7.444, 12.28], [0.769, 7.887, 20.349], [9.637, 9.248, 11.163], [9.147, 2.494, 15.087], [4.615, 1.528, 16.661], [6.257, 2.325, 16.3], [5.514, 8.219, 16.501], [1.614, 4.015, 16.771], [2.037, 8.032, 18.157], [7.694, 7.872, 20.346], [6.227, 4.201, 16.28], [9.436, 5.099, 18.697], [5.486, 8.229, 14.603], [2.164, 2.676, 18.284], [7.541, 6.131, 16.764]]}, "run_times": ["melt and quench of 2 cells with the learned potential PET-MAD, 64 runs (170 atoms): 2,084 to 5,626 s each on 4 vCPUs (AMD EPYC, Intel Xeon).", "r²SCAN relaxation, 126 runs (170 atoms): 123 to 1,141 s each on 16 vCPUs (AMD EPYC, Intel Xeon).", "HSE06 single point, 4 runs (170 atoms): 560 to 1,243 s each on 16 vCPUs (Intel Xeon)."]}